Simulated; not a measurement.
{"formula": "C7H7LiO4", "space_group": "P2_1/c", "property": "point defect", "of": {"defect": "N on O's site", "site": ["O", "4e", 0.2353, 0.0538, 0.2519]}, "method": {"name": "HSE06 supercell at one k-point, with the atoms held where r²SCAN+rVV10 left them after a search in PBEsol, and corrected for its size", "program": "VASP 6.6.1, with our DFT code for the band gap and the permittivities, and pydefect 0.10.1 for the correction"}, "notes": ["Only the nearest neighbours are listed, so longer bonds may be left out.", "The remaining notes are on the crystal's structure and ground state.", "The gap in r²SCAN+rVV10 is typically 20 to 30% too narrow, by our tests."], "caution": "Some of these results are doubtful; see the notes after them.", "structure": {"cell": {"a": 12.871, "b": 4.673, "c": 12.708, "beta": 109.86}, "sites": [["Li", "4e", 0.0037, 0.0501, 0.3523], ["H", "4e", 0.0959, -0.0215, 0.8491], ["H", "4e", 0.142, 0.2192, 0.7897], ["H", "4e", 0.1816, 0.6048, 0.7142], ["H", "4e", 0.2864, 0.5833, 0.4201], ["H", "4e", 0.3888, 0.0628, 0.7808], ["H", "4e", 0.4401, 0.2303, 0.4696], ["H", "4e", 0.488, -0.034, 0.6497], ["C", "4e", 0.1549, 0.7183, 0.5386], ["C", "4e", 0.2509, 0.5212, 0.5711], ["C", "4e", 0.2837, 0.118, 0.1757], ["C", "4e", 0.309, 0.0347, 0.9982], ["C", "4e", 0.3673, 0.177, 0.7019], ["C", "4e", 0.3949, 0.2298, 0.0261], ["C", "4e", 0.4224, 0.1235, 0.6274], ["O", "4e", 0.0737, 0.1379, 0.7946], ["O", "4e", 0.1136, 0.7035, 0.938], ["O", "4e", 0.1165, 0.7061, 0.1145], ["O", "4e", 0.2353, 0.0538, 0.2519]], "relaxed_in": "r²SCAN+rVV10", "starting_structure": "a measured one from the Crystallography Open Database"}, "values": {"host_band_gap_eV": 4.26, "stable_charges": [1, 0, -1], "transition_levels": [{"charges": "+1/0", "above_valence_band_eV": 0.58, "below_conduction_band_eV": 3.69}, {"charges": "0/-1", "above_valence_band_eV": 2.16, "below_conduction_band_eV": 2.11}]}, "ground_state": {"method": "r²SCAN+rVV10", "program": "our DFT code", "energy_above_hull_meV_per_atom": 133, "magnetic_order": "none"}, "notes_on_the_results": {"notes": ["Charges from +1 to −1 were calculated, in a supercell of 152 atoms whose images lie 9.3 Å apart. There, at one mean-value k-point, away from Γ, VASP relaxed eleven defect structures with PBEsol, and then, with r²SCAN+rVV10, the best at each charge that the defect held. A relaxation stops, often at its first step in the second functional, once it is predicted to gain under 4 meV more in the first or 8 meV in the second, and that gain is counted. One that runs out of steps may have up to 50 meV left. The size correction (after Kumagai and Oba) uses a static permittivity of 3.3 to 4.3 by axis. Of three sites it is on the one that is lowest at a charge of −1, by 0.71 and 1.37 eV in PBEsol. Its other charges were started only there, and on another site its levels may differ. Of the four sites that O has, only three were calculated.", "VASP then ran HSE06 on three of the defect's structures and on the perfect cell, with the atoms held. Those are the states that were stable in r²SCAN or might become so, and the hybrid hasn't tested any other charge. The valence-band top is the perfect cell's highest level, moved by r²SCAN's step from its k-point to the true top, and the gap of 4.3 eV is HSE06's by our DFT code.", "As the Fermi level rises through the gap, the defect's charge goes from +1 to 0, then −1. (+1/0) lies 0.58 eV above the valence-band top and 3.69 eV below the conduction-band bottom. (0/−1) lies 2.16 eV above the valence-band top and 2.11 eV below the conduction-band bottom.", "Counting from the valence-band top, the study from r²SCAN+rVV10's energies, in the same gap, has (+1/0) at 0.33 eV; (0/−1) at 2.14 eV.", "At a charge of −1, it has 2 H at 1.02 to 1.08 Å, where O had 1 H at 1.01 Å, and lies 0.3 Å off the site. At a charge of 0, with one unpaired electron and 49% of the atoms' spin on one N and one C, it has 1 H at 1.02 Å, where O had 1 H at 1.01 Å. At a charge of +1, it has 1 H at 1.02 Å, where O had 1 H at 1.01 Å, and lies 0.7 Å off the site, and one H atom has moved 0.9 Å off its site.", "In the study in r²SCAN, the last hole at a charge of +1 is bound hardly more deeply, if at all, than one that traps itself in the perfect crystal, which gains 0.54 eV with its self-interaction avoided. So it may belong or pass to the host, and that charge may not be stable. HSE06 often makes so wide a gap too narrow, by a few tenths of an eV or, in the widest, by over 2 eV, so levels may lie further from one edge or both than is given, and one just inside the true gap may be missed."], "on_the_method": {"known_error": "Only two deep acceptors' levels were checked, which were 0.06 and 0.13 eV deeper than measured."}}, "run_times": {"this_property": ["Our DFT code, r²SCAN single point, 2 runs (76 atoms): 10 s (16 k-points) and 19 s (60 k-points) on 16 vCPUs (AMD EPYC).", "Our DFT code, r²SCAN single point with band energies, 3 runs (76 atoms): from 11 s (16 k-points, bands at 5 k-points) to 23 s (16 k-points, bands at 55 k-points) on 16 vCPUs (AMD EPYC), summing to 52 s.", "Our DFT code, HSE06 single point (76 atoms, 12 k-points): 2.0 min on 32 vCPUs (AMD EPYC).", "Our DFT code, r²SCAN DFPT Γ-point phonons, permittivity and Born charges with their ground state (76 atoms, 16 k-points, further k-points of its own for the field's response): 4.2 min on 16 vCPUs (AMD EPYC).", "pydefect, finite-size charge corrections, 12 runs: 3 to 4 s each on 4 vCPUs, summing to 39 s.", "Its runs, timed or not, include those on the perfect crystal, and the semilocal search for the defect's structures."]}}